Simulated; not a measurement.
{"formula": "ErVO4", "space_group": "I4_1/a", "property": "band gap under pressure", "method": {"name": "r²SCAN, from cells of slightly less and more volume with the shape and atoms relaxed, at 0 K", "program": "our DFT code", "known_error": "In our tests of r²SCAN on nine mostly stiff crystals without moments, the gap's dE/d ln V was on average 1.0 eV from the measured one and its dE/dP 7 meV per GPa, though a soft crystal's error per GPa can be many times that; none of those tests used our PAW files with 4f in the core."}, "notes": ["With 4f held in the core, the band edges are those of the other electrons, and the real crystal may have a 4f level between them.", "The remaining notes are on the crystal's structure and ground state.", "The measured crystal that matches it was made under high pressure, and may be only metastable at normal pressure.", "A real form can lie above another if it is made at high pressure or temperature. DFT can also misrank two forms, as r²SCAN puts rutile above anatase, and hcp Co above bcc.", "Er is calculated as trivalent, with its 4f electrons held in the core, so their moment and levels are left out. Its PAW file is pslibrary's, regenerated with an added f projector that was set by agreement with VASP.", "The gap in r²SCAN is usually too narrow, but the 4f levels that are left out, above all Pr's and Tb's, can really lie inside a wide gap, and make the real one narrower still."], "caution": "Some of these results are doubtful; see the notes after them.", "values": {"gap_slope_with_pressure_meV_per_GPa": 4.4, "gap_slope_with_log_volume_eV": -0.72, "least_direct_gap_slope_with_log_volume_eV": -0.72, "hydrostatic_bulk_modulus_GPa": 165}, "measured": ["Measured: bulk modulus 158 GPa (high-pressure powder XRD in methanol-ethanol)."], "structure": {"origin_choice": 2, "cell": {"a": 4.989, "c": 11.062}, "sites": [["Er", "4a", 0, 0.25, 0.125], ["V", "4b", 0, 0.25, 0.625], ["O", "16f", 0.1478, 0.0052, 0.294]], "relaxed_in": "r²SCAN", "starting_structure": "a measured one from the Crystallography Open Database"}, "ground_state": {"method": "r²SCAN", "program": "our DFT code", "energy_above_hull_meV_per_atom": 22, "band_gap_eV": 3.05, "magnetic_order_without_4f_moments": "none"}, "notes_on_the_results": {"notes": ["With 2% less and more volume (steps of 0.02 in ln V), and the shape and atoms relaxed, the pressure changes by +3.45 and −3.16 GPa, which is a bulk modulus of 165 GPa. Each 1% of volume changes a by 0.29% and c by 0.43%.", "The r²SCAN gap changes by +15 meV when squeezed and by −14 meV when stretched, so dE/d ln V is −0.72 eV and dE/dP is 4.4 meV per GPa.", "The gap stays direct, so the least direct gap has nearly the same slope.", "A slope of under 1 eV in the volume is within the method's error, so even its sign is unsure.", "The remaining notes are on the crystal's structure and ground state.", "The crystal lies 22 meV per atom above another structure of this formula, a measured one (COD 1527109) in space group I4_1/amd."]}, "run_times": {"this_property": ["Our DFT code, r²SCAN relaxation in a fixed cell, 5 runs (12 atoms, 288 k-points): from 7 s (2 steps) to 12 s (3 steps) on 16 vCPUs (AMD EPYC), summing to 45 s.", "Our DFT code, r²SCAN single point with band energies, 3 runs (12 atoms, 75 k-points, bands at 24 k-points): 8 to 9 s each on 4 vCPUs (AMD EPYC), summing to 25 s.", "Together these used 14 vCPU-minutes."]}}